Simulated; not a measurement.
{"formula": "CuHg2InS4", "space_group": "Pmn2_1", "property": "point defect", "of": {"defect": "S vacancy", "site": ["S", "2a", 0, 0.1577, 0.6538]}, "method": {"name": "HSE06 supercell at one k-point, with the atoms held where r²SCAN left them after a search in PBEsol, and corrected for its size", "program": "VASP 6.6.1, with our DFT code for the band gap and the permittivities, and pydefect 0.10.1 for the correction", "known_error": "Seven anion vacancies' levels were 0.5 eV from measured ones on average; those tests had no host whose gap r²SCAN closes."}, "notes": ["The remaining notes are on the crystal's structure and ground state.", "r²SCAN puts Cu's and Ag's filled d levels too high, so such a compound's gap is typically 0.6 to 1.1 eV too narrow, and can close."], "caution": "Some of these results are doubtful; see the notes after them.", "values": {"host_band_gap_eV": 0.72}, "structure": {"cell": {"a": 8.022, "b": 7.059, "c": 6.648}, "sites": [["Cu", "2a", 0, 0.1621, 0], ["Hg", "4b", 0.2488, 0.3318, 0.4942], ["In", "2a", 0, 0.8377, 0.4979], ["S", "2a", 0, 0.1577, 0.6538], ["S", "2a", 0, 0.8601, 0.1239], ["S", "4b", 0.2359, 0.3202, 0.1069]], "relaxed_in": "r²SCAN", "starting_structure": "a calculated one from the Alexandria database"}, "ground_state": {"method": "r²SCAN", "program": "our DFT code", "energy_above_hull_meV_per_atom": 15, "magnetic_order": "none"}, "notes_on_the_results": {"notes": ["Charges from +2 to −2 were calculated, in a supercell of 48 atoms whose images lie 9.7 Å apart. There, at one mean-value k-point, away from Γ, VASP relaxed 16 defect structures with PBEsol, and then, with r²SCAN, the best at each charge that the defect held. A relaxation stops, often at its first step in the second functional, once it is predicted to gain under 4 meV more in the first or 8 meV in the second, and that gain is counted. One that runs out of steps may have up to 50 meV left. The size correction (after Kumagai and Oba) uses a static permittivity of 15.2 to 17.7 by axis, from our DFT code's perturbation theory with r²SCAN. That functional gives this crystal next to no gap, so the permittivity is a rough one, from a coarse k-mesh that avoids the points of high symmetry. Of three sites it is on the one that is lowest at a charge of +2, by 0.03 and 0.12 eV in PBEsol. Its other charges were started only there, and on another site its levels may differ.", "VASP then ran HSE06 on four of the defect's structures and on the perfect cell, with the atoms held. Those are the states that were stable in r²SCAN or might become so, and the hybrid hasn't tested any other charge. The valence-band top is the perfect cell's highest level, moved by r²SCAN's step from its k-point to the true top, and the gap of 0.7 eV is HSE06's by our DFT code. Spin–orbit coupling is left out, and may narrow that gap by up to a few tenths of an eV.", "As the Fermi level rises through the gap, the defect's charge seems to go from +2 to 0. (+2/0) isn't settled: at a charge of +1, not every starting structure settled in the search for a distortion that traps its electron. Whatever that state's energy, the charges +2 and 0 cross 0.46 eV above the valence-band top and 0.26 eV below the conduction-band bottom. The charge of 0 may not be stable at all, since the state at a charge of +1 may lie lower. No negative state was found to be stable in the gap.", "Counting from the valence-band top, the study from r²SCAN's energies, in the same gap, has (+2/0) unsettled at 0.28 eV.", "At a charge of +2, its nearest Cu (at first 2.30 Å away) moves about 0.6 Å outwards, its nearest In (at first 2.49 Å away) moves about 0.65 Å outwards, and its 2 nearest Hg (at first 2.57 Å away) move about 0.55 Å outwards. At a charge of 0, its nearest Cu (at first 2.30 Å away) moves about 0.6 Å outwards, its nearest In (at first 2.49 Å away) moves about 0.2 Å inwards, and its 2 nearest Hg (at first 2.57 Å away) move about 0.7 Å inwards.", "Not every starting structure settled in the search for a distortion that traps an electron at a charge of +2, so a lower state at a charge of +1 may have been missed.", "These further numbers aren't settled. By HSE06's own states, at +2, +1, 0 and −1, (+2/+1) lies 0.19 eV inside the conduction band.", "In r²SCAN the crystal's bands meet or nearly do, so its step to the valence-band top is rough."]}, "run_times": {"this_property": ["Our DFT code, r²SCAN single point (16 atoms, 36 k-points): 11 s on 4 vCPUs (AMD EPYC 9R45).", "Our DFT code, HSE06 single point, 2 runs (16 atoms, 54 k-points): 1.8 to 2.6 min each on 16 vCPUs (AMD EPYC).", "Our DFT code, HSE06 single point with band energies (16 atoms, 54 k-points, bands at 4 k-points): 7.6 min on 16 vCPUs (AMD EPYC).", "Our DFT code, r²SCAN single point with band energies (16 atoms, 54 k-points, bands at 4 k-points): 28 s on 4 vCPUs (Intel Xeon 6975P-C).", "Our DFT code, r²SCAN DFPT permittivity and Born charges with their ground state (16 atoms, 36 k-points): 22 min on 4 vCPUs (AMD EPYC 9R45).", "Our DFT code, r²SCAN DFPT Γ-point phonons with their ground state (16 atoms, 36 k-points): 38 min on 16 vCPUs (AMD EPYC).", "pydefect, finite-size charge corrections, 20 runs: 1 to 3 s each on 4 vCPUs, summing to 39 s.", "Its runs, timed or not, include those on the perfect crystal, and the semilocal search for the defect's structures."]}}